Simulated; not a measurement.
{"formula": "NpV2O6", "space_group": "C2/m", "property": "orbital make-up of the electronic states", "method": {"name": "r²SCAN+U (U = 1 eV on Np and 1 eV on V), with Löwdin's projections of the states", "program": "dft", "known_error": "We haven't tested it with a U on an f shell, and without a U another choice of orbitals often changes a share by 10 to 60% of itself, and typically moves a centre by 0.1 eV, or by 0.3 for an early metal's d and 0.7 for a metal's p."}, "notes": ["The DFT code projects the states on free atoms' orbitals, made orthogonal by Löwdin's method, and our own script averages over energy, so counts and shares are approximate.", "A shell's centre is the mean energy of the middle 80% of its filled states, over all its element's atoms, and its marks are the means around their 10% and 90% points. Its count includes its share of the bonds, so a formally empty shell has one too.", "What a shell has below the lowest energy that is counted, as in the 2s bands of N, O and F, is left out, so its count can be short.", "Energies are from the valence-band top, and states are counted down to −12 eV. A shell may have gaps between its marks, so its centre is a mean and needn't be a level. Weight in a distant band can pull a mark far out, and the centre too.", "The U lowers the filled states of the shell that it acts on and raises the empty ones, so these figures depend on its size.", "In reality the 5f states of Np are much changed by spin–orbit coupling and by correlation, which are left out, so their figures are only a rough guide.", "The shares of the highest filled and the lowest empty state are means over any states that are degenerate with them. Those within 0.3 eV can differ, since a flatter band nearby can outweigh that state.", "The rest of the states lies in shells that aren't named, such as most elements' outer s, or in no orbital, as between the atoms. Most metals' empty p shells aren't projected on, so their neighbours' counts and shares take in part of that weight.", "The d shell of Np is wide enough to take in part of the neighbours' states, so its weight in the filled states can be too high.", "The remaining notes are on the crystal's structure and ground state.", "The ground state's moments on neptunium are the spins alone, without the orbital moments that spin–orbit coupling brings. The real moments on neptunium, and their order, may be quite different, or they may vanish.", "In our tests on oxides, the gap in r²SCAN with a U missed measured ones by 0.5 eV on average, and was about as often too wide as too narrow.", "r²SCAN+U can choose the wrong magnetic order, or give one to a crystal that really has none.", "With a U, an order of the d orbitals can distort a crystal far more than it really does."], "caution": "The crystal's structure or ground state is in some doubt; see the notes after the results.", "structure": {"cell": {"a": 4.918, "b": 8.909, "c": 4.833, "beta": 91.1}, "sites": [["Np", "2a", 0, 0, 0], ["V", "4h", 0, 0.338, 0.5], ["O", "4i", 0.3597, 0, 0.7206], ["O", "8j", 0.188, 0.1787, 0.2813]], "relaxed_in": "r²SCAN+U (U = 1 eV on Np and 1 eV on V)", "starting_structure": "a guess, made by putting other elements into another crystal's structure, and relaxing or resizing it with learned potentials"}, "values": {"filled_shells": {"Np 6d": {"electrons_per_atom": 1.3, "centre_eV": -4.76, "lower_mark_eV": -6.0, "upper_mark_eV": -2.5}, "Np 5f": {"electrons_per_atom": 3.7, "centre_eV": -1.49, "lower_mark_eV": -3.9, "upper_mark_eV": -0.8}, "V 3d": {"electrons_per_atom": 2.9, "centre_eV": -3.69, "lower_mark_eV": -5.8, "upper_mark_eV": -0.2}, "O 2p": {"electrons_per_atom": 4.8, "centre_eV": -3.85, "lower_mark_eV": -5.7, "upper_mark_eV": -2.1}}, "shares_within_0.3_eV_of_the_valence_band_top_percent": {"V 3d": 64, "O 2p": 25, "Np 5f": 9, "Np 6d": 1, "the rest": 2}, "shares_within_0.3_eV_of_the_conduction_band_bottom_percent": {"V 3d": 64, "Np 5f": 19, "O 2p": 13, "Np 6d": 2, "the rest": 2}, "shares_of_the_highest_filled_state_percent": {"V 3d": 45, "O 2p": 34, "Np 5f": 19, "the rest": 2}, "shares_of_the_lowest_empty_state_percent": {"V 3d": 57, "Np 5f": 30, "O 2p": 8, "Np 6d": 3, "the rest": 2}, "other_spins_edge_below_the_valence_band_top_eV": 1.72, "other_spins_edge_above_the_conduction_band_bottom_eV": 0.86, "top_and_bottom_have_opposite_spins": false}, "ground_state": {"method": "r²SCAN+U", "program": "dft", "energy_above_hull_meV_per_atom": 13, "magnetic_order": "ferromagnetic", "kind_of_order_is_decided_in_this_method": false}, "notes_on_the_results": {"notes": ["The remaining notes are on the crystal's structure and ground state.", "The crystal's relaxation began in space group P-31m with 9 atoms in the primitive cell, and didn't keep that symmetry.", "The magnetic order is undecided, since an order that lay near or below parallel spins in rougher runs has no final run on this structure.", "The electrons with a U may settle in several states, and this is the lowest that a search found in this cell."]}, "run_times": {"this_property": ["r²SCAN+U single point with density of states (18 atoms, 175 k-points, 1,053-point k-mesh for the density of states, spin-polarised): 2.4 min on 16 vCPUs (Intel Xeon)."]}}